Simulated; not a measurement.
{"formula": "Ca2YPt2", "space_group": "P4/mbm", "property": "plasma frequency and Fermi velocity", "method": {"name": "r²SCAN", "program": "The DFT code and BoltzTraP2 26.3.1", "known_error": "In our tests on 28 metals, its plasma frequencies missed the measured ones by 13% in the median and were mostly too high, most of all in the magnets Fe and FeSn, at 1.7 and 2.6 times the measured."}, "notes": ["BoltzTraP2 interpolated the bands from 1452 irreducible k-points. The sums over the Fermi surface are at 300 K, without spin–orbit coupling. The plasma frequency is Drude's, unscreened. All electrons are taken to have one mean free path λ, which isn't calculated. Correlations that make electrons heavier are left out."], "values": {"plasma_frequency_eV": 2.85, "rms_fermi_velocity_1e5_m_per_s": 3.17, "resistivity_times_mean_free_path_1e-16_ohm_m2": 21.0, "lowest_plasma_frequency_eV": 2.51, "highest_plasma_frequency_eV": 3.43, "resistivity_times_mean_free_path_along_best_axis_1e-16_ohm_m2": 15.3, "resistivity_times_mean_free_path_along_worst_axis_1e-16_ohm_m2": 25.9}, "structure": {"cell": {"a": 7.428, "c": 4.4}, "sites": [["Ca", "4g", 0.1653, 0.6653, 0], ["Y", "2b", 0, 0, 0.5], ["Pt", "4h", 0.369, 0.869, 0.5]], "relaxed_in": "r²SCAN", "starting_structure": "a calculated one from the Alexandria database"}, "ground_state": {"method": "r²SCAN", "program": "dft", "energy_above_hull_meV_per_atom": 96, "magnetic_order": "none"}, "notes_on_the_results": {"notes": ["The plasma frequency is 2.51 eV in the ab plane and 3.43 along c, with a root mean square of 2.85. On their own k-mesh, these sums have 0.75 states per eV and atom at the Fermi level.", "The resistivity times λ is 25.9 × 10⁻¹⁶ Ω m² in the ab plane and 15.3 along c, with a harmonic mean of 21.0."]}, "run_times": {"this_property": ["r²SCAN single point with band energies (10 atoms, 180 k-points, bands at 42 k-points): 19 s on 4 vCPUs (Intel Xeon).", "r²SCAN single point with band energies, 9 runs (10 atoms, 180 k-points): from 7 s (bands at 225 k-points) to 36 s (bands at 726 k-points) on 16 vCPUs, summing to 2.1 min.", "BoltzTraP2, band interpolation and Boltzmann transport, 5 runs (10 atoms): from 5 s (6 bands, 225 irreducible k-points) to 16 s (6 bands, 1,452 irreducible k-points) on 4 vCPUs (Intel Xeon), summing to 42 s.", "Together these used 38 vCPU-minutes."]}}